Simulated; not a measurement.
{"formula": "Ba3LaRhO6", "space_group": "R-3c", "property": "refractive index and optical absorption", "method": {"name": "r²SCAN by independent particles, moved to HSE06's gap, without excitons, local fields, phonons or spin–orbit coupling", "program": "dft", "known_error": "In our tests on 54 crystals with direct gaps over 1.2 eV, it missed the refractive index measured below the gap by 3% on average, while Abbe numbers were about a quarter too high, and absorption near the edge was often only half the measured."}, "notes": ["r²SCAN misplaces the f levels of La, so the transitions from or to them are unreliable.", "If this gap lies between the filled and the empty d levels of Rh, excitations within that shell can absorb light far below it.", "The onsets share the error of HSE06's gap. In our tests on 13 compounds of Ru, Rh or Os without moments, to which it gave under 2.3 eV, HSE06's gap was always wider than the measured one, by 0.35 eV on average.", "Coordinates of k are in the reciprocal axes of the conventional cell.", "The remaining notes are on the crystal's structure and ground state.", "In our tests on compounds of Rh, Ir, Pd, Pt or Au with oxygen or a halogen, the gap in r²SCAN was typically 30 to 50% narrower than HSE06's, which may itself be too wide."], "values": {"refractive_index_at_long_wavelengths": 2.11, "electronic_permittivity": 4.46, "refractive_index_at_589_nm": 2.17, "refractive_index_at_589_nm_by_polarisation": {"across c": 2.14, "along c": 2.24}, "birefringence_at_long_wavelengths": 0.087, "birefringence_at_589_nm": 0.097, "abbe_number": 25, "onset_of_direct_absorption_at_1_per_μm_eV": 3.62, "onset_above_band_gap_eV": 0.08, "onset_of_direct_absorption_at_10_per_μm_eV": 5.16, "direct_absorption_at_589_nm_per_μm": 0, "efficiency_of_an_ideal_solar_cell_0.5_μm_thick_by_direct_absorption_percent": 0.7}, "structure": {"cell": {"a": 10.356, "c": 11.926}, "sites": [["Ba", "18e", 0.3692, 0, 0.25], ["La", "6a", 0, 0, 0.25], ["Rh", "6b", 0, 0, 0], ["O", "36f", 0.0203, 0.1736, 0.3934]], "relaxed_in": "r²SCAN", "starting_structure": "a guess, made by putting other elements into another crystal's structure, and relaxing or resizing it with learned potentials"}, "ground_state": {"method": "r²SCAN", "program": "dft", "energy_above_hull_meV_per_atom": 0, "magnetic_order": "none"}, "notes_on_the_results": {"notes": ["Every transition is moved up by 1.35 eV, which makes the least direct gap 3.62 eV, as in HSE06. The band gap in HSE06 is 3.55 eV, and without phonons nothing is absorbed between the two.", "The transition across r²SCAN's least direct gap, at a point near k = (0.31, 0.31, 0), is weak: its Kane energy 2|p|²/m is 0.02 eV, as a mean over polarisations (0.03 across c and 0.00 along c). The first transition at that point whose mean Kane energy is 1 eV or more lies 2.02 eV higher.", "Some polarisation reaches 1 per μm at 3.62 eV, and at 3.73 eV all of them do, a spread of 0.11 eV. By axis, it is first reached at 3.62 eV across c and 3.73 eV along c.", "Up to 11 eV, the mean ε₂, smoothed, has peaks of 0.88 at 4.0 eV, 5.1 at 5.7 eV, 6.9 at 6.8 eV and 4.9 at 10.0 eV."]}, "run_times": {"this_property": ["HSE06 single point with band energies (22 atoms, 32 k-points, bands at 2 k-points): 44 s on 16 vCPUs (AMD EPYC).", "r²SCAN single point with independent-particle optics, 2 runs (22 atoms, 54 k-points): 31 s (1 k-point for the optics, 98 empty bands) and 27 min (139 empty bands) on 4 vCPUs (AMD EPYC).", "Together these used 2.0 vCPU-hours."]}}